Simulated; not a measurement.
{"formula": "Ba3AuAs", "space_group": "C2/m", "property": "plasma frequency and Fermi velocity", "method": {"name": "r²SCAN+rVV10", "program": "The DFT code and BoltzTraP2 26.3.1", "known_error": "In our tests on 28 metals, its plasma frequencies missed the measured ones by 13% in the median and were mostly too high, most of all in the magnets Fe and FeSn, at 1.7 and 2.6 times the measured."}, "notes": ["BoltzTraP2 interpolated the bands from 1214 irreducible k-points. The sums over the Fermi surface are at 300 K, without spin–orbit coupling. The plasma frequency is Drude's, unscreened. All electrons are taken to have one mean free path λ, which isn't calculated. Correlations that make electrons heavier are left out.", "These are the figures of the magnetic order that is given, and can change much with that order."], "caution": "The crystal's structure or ground state is in some doubt; see the notes after the results.", "structure": {"cell": {"a": 16.667, "b": 5.645, "c": 9.657, "beta": 125.16}, "sites": [["Ba", "4i", 0.0864, 0, 0.4184], ["Ba", "4i", 0.2504, 0, 0.2379], ["Ba", "4i", 0.4036, 0, 0.0739], ["Au", "4i", 0.3412, 0, 0.6682], ["As", "4i", 0.1554, 0, 0.8134]], "relaxed_in": "r²SCAN+rVV10", "starting_structure": "a calculated one from the Alexandria database"}, "values": {"plasma_frequency_eV": 1.63, "rms_fermi_velocity_1e5_m_per_s": 2.52, "resistivity_times_mean_free_path_1e-16_ohm_m2": 49.7, "lowest_plasma_frequency_eV": 1.55, "highest_plasma_frequency_eV": 1.75, "resistivity_times_mean_free_path_along_best_axis_1e-16_ohm_m2": 46.8, "resistivity_times_mean_free_path_along_worst_axis_1e-16_ohm_m2": 53.4, "spin_polarisation_of_current_percent": 8}, "ground_state": {"method": "r²SCAN+rVV10", "program": "dft", "energy_above_hull_meV_per_atom": 79, "magnetic_order": "ferromagnetic"}, "notes_on_the_results": {"notes": ["The plasma frequency is 1.75 eV at 23° from [101], 1.60 at 12° from [10−1] and 1.55 along b, with a root mean square of 1.63.", "The resistivity times λ is 46.8 × 10⁻¹⁶ Ω m² at 8° from the normal to the bc plane, 49.3 at 8° from c and 53.4 along b, with a harmonic mean of 49.7.", "The mean plasma frequency is 1.20 eV for the majority spin and 1.11 eV for the minority spin, which add in squares. In these sums the two spins have 0.34 and 0.26 states per eV and atom, with root-mean-square velocities of 2.47 and 2.59 × 10⁵ m/s. With one relaxation time, the current's spin polarisation is 8%, in favour of the majority spin.", "The remaining notes are on the crystal's structure and ground state.", "The crystal's relaxation moved far from the starting structure.", "DFT often gives a metal weak moments that the real one lacks, so this one's may not be real."]}, "run_times": {"this_property": ["r²SCAN+rVV10 single point with band energies, 8 runs (10 atoms, 270 k-points, spin-polarised): from 56 s (bands at 59 k-points) to 94 s (bands at 607 k-points) on 16 vCPUs (AMD EPYC), summing to 11 min.", "BoltzTraP2, band interpolation and Boltzmann transport, 4 runs (10 atoms): from 3 s (9 bands, 59 irreducible k-points) to 10 s (10 bands, 1,214 irreducible k-points) on 4 vCPUs (AMD EPYC), summing to 20 s.", "Together these used 2.8 vCPU-hours."]}}